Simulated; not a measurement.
{"formula": "ScHfRu2", "space_group": "P4/mmm", "property": "relaxed structure and formation energy", "method": {"name": "r²SCAN", "program": "dft", "known_error": "On alloys and other crystals with few anions or none in our tests, it missed measured formation enthalpies by 0.05 eV per atom and volumes by 1.5% on average. Its competing phases and elements may have used any of our builds. Put on one zero, their energies agreed within 0.13 meV per atom in nine of ten, but about one magnetic run in fifty ended in another state."}, "notes": ["A learned potential took the relaxation's first steps, and DFT finished it. No distortion of lower symmetry was looked for, except any that an order of spins or orbitals brings, so the crystal may be unstable against one.", "The values with spin–orbit coupling rest on a further run, with no atom moved. All the others leave it out.", "The hull is built from a list of measured and predicted phases of these elements, in the same method. Most of those were relaxed by a learned potential and then loosely by DFT, which in a few left the potential's cell as it was.", "In our tests the cohesive energies of 22 transition metals missed by 0.4 eV per atom on average, and a compound carries its elements' errors in proportion.", "The states at the Fermi level are averaged over about 0.1 eV.", "The formation energy is relative to hcp Sc (ferromagnetic in r²SCAN, unlike the real metal; the moments lower that metal by about 40 meV per Sc atom), hcp Hf and hcp Ru."], "caution": "Some of these results are doubtful; see the notes after them.", "values": {"formation_energy_eV_per_atom": -0.763, "energy_above_hull_meV_per_atom": 0, "cohesive_energy_eV_per_atom": 6.51, "band_gap_eV": 0.0, "states_at_fermi_level_per_eV_per_atom": 0.41, "unenhanced_sommerfeld_coefficient_mJ_per_K2_per_mol_of_atoms": 0.96, "density_g_per_cm3": 10.67, "volume_Å3_per_atom": 16.56, "magnetic_order": "none", "formation_energy_with_spin_orbit_eV_per_atom": -0.766, "band_gap_with_spin_orbit_eV": 0.0, "states_at_fermi_level_with_spin_orbit_per_eV_per_atom": 0.41, "dimensions_of_bonding": 3, "is_polar": false, "nearest_neighbours_Å": {"Hf–Ru": 2.76, "Sc–Ru": 2.8}, "neighbours": {"Sc": "8 Ru at 2.80 Å, 2 Hf at 3.21 Å and 4 Sc at 3.21 Å", "Hf": "8 Ru at 2.76 Å, 2 Sc at 3.21 Å and 4 Hf at 3.21 Å", "Ru": "4 Hf at 2.76 Å, 4 Sc at 2.80 Å and 6 Ru (1 at 3.15, 4 at 3.21 and 1 at 3.27 Å)"}, "lowest_mixture_of_other_formulas": [{"formula": "Sc2HfRu3", "space_group": "P-3m1", "share_of_atoms": 0.5, "formation_energy_eV_per_atom": -0.697, "structure_is_from": "Alexandria"}, {"formula": "ScHf2Ru3", "space_group": "P-3m1", "share_of_atoms": 0.5, "formation_energy_eV_per_atom": -0.817, "structure_is_by_analogy": true}], "energy_above_that_mixture_meV_per_atom": -6}, "structure": {"cell": {"a": 3.212, "c": 6.42}, "sites": [["Sc", "1a", 0, 0, 0], ["Hf", "1b", 0, 0, 0.5], ["Ru", "2h", 0.5, 0.5, 0.2546]], "relaxed_in": "r²SCAN", "before_relaxation": {"source": "a calculated one from the Open Quantum Materials Database", "space_group": "P4/mmm", "cell": {"a": 3.22, "c": 6.44}, "sites": [["Sc", "1a", 0, 0, 0], ["Hf", "1b", 0, 0, 0.5], ["Ru", "2h", 0.5, 0.5, 0.2548]]}}, "notes_on_the_results": {"notes": ["Another structure of this formula, one from the Materials Project in space group Fm-3m, lies 1 meV per atom below the crystal, which counts as a tie, and has nearly the same volume.", "No lower state came from starting with parallel spins."]}, "run_times": {"relaxation_and_ground_state": ["The learned potential PET-MAD, first guess at the structure, which DFT may not use (4 atoms): 17 s on 4 vCPUs (AMD EPYC).", "r²SCAN single point, 4 runs (4 atoms): from 6 s (486 k-points, light settings) to 11 s (486 k-points, spin-polarised, light settings) on 4 vCPUs (AMD EPYC), summing to 35 s.", "r²SCAN relaxation (4 atoms, 512 k-points, 6 steps): 12 s on 4 vCPUs (AMD EPYC).", "r²SCAN relaxation (4 atoms, 3,150 k-points, 5 steps): 15 s on 16 vCPUs (AMD EPYC).", "r²SCAN single point with band energies (4 atoms, 648 k-points, bands at 288 k-points): 10 s on 4 vCPUs (AMD EPYC).", "r²SCAN single point with density of states (4 atoms, 1,944 k-points): 18 s on 4 vCPUs (AMD EPYC).", "r²SCAN+SOC single point with density of states (4 atoms, 1,944 k-points): 15 s on 16 vCPUs (AMD EPYC).", "Together these used 14 vCPU-minutes."]}}